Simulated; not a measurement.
{"formula": "ScNbO4", "space_group": "C2/m", "property": "shifts of the vibrations at Γ with pressure", "method": {"name": "harmonic modes at Γ, from force constants by perturbation theory in r²SCAN, in cells with 2% less and more volume, with the shape and atoms relaxed", "program": "The DFT code, with our own scripts for the modes and their slopes", "known_error": "In our tests on 14 insulators without moments, half of 62 measured slopes, all under 10 cm⁻¹ per GPa, were met within 0.4, and nine in ten within 1.1."}, "notes": ["A Grüneisen parameter is −d ln ν/d ln V, and a slope is that times the frequency over the bulk modulus, both at zero pressure and 0 K.", "In our tests, two codes' Grüneisen parameters differed by up to 0.15 for lines above 170 cm⁻¹, and mostly by up to 0.4 for those from 90 to 150, and none under 90 was compared. For a line near 90 cm⁻¹ that pressure softens fast, they were −5.9 and −4.4.", "Polar modes are taken at their transverse frequencies.", "The cell's angles change too, so the axes' changes needn't add up to the volume's.", "The remaining notes are on the crystal's structure and ground state.", "In a wide-gap oxide of Ti, V, Nb, Ta, Mo or W, the gap in r²SCAN is typically 0 to 15% below the measured edge of absorption, by our tests."], "values": {"highest_mode_slope_cm-1_per_GPa": 5.1, "highest_mode_gruneisen_parameter": 0.98, "least_gruneisen_parameter_of_modes_from_50_cm-1": -2.16, "modes": [{"frequency_cm-1": 83, "symmetry": "Bg", "allowed_in": "Raman", "gruneisen_parameter": 1.6, "slope_cm-1_per_GPa": 0.8, "kinetic_energy_and_motion": "Nb 91%"}, {"frequency_cm-1": 128, "symmetry": "Ag", "allowed_in": "Raman", "gruneisen_parameter": -0.7, "slope_cm-1_per_GPa": -0.5, "kinetic_energy_and_motion": "Nb 59%, O 32%"}, {"frequency_cm-1": 143, "symmetry": "Au", "allowed_in": "infrared", "gruneisen_parameter": 2.9, "slope_cm-1_per_GPa": 2.5, "kinetic_energy_and_motion": "Nb 51%, Sc 30%, O 19%"}, {"frequency_cm-1": 161, "symmetry": "Ag", "allowed_in": "Raman", "gruneisen_parameter": 0.7, "slope_cm-1_per_GPa": 0.6, "kinetic_energy_and_motion": "Nb 40%, Sc 34%, O 26%"}, {"frequency_cm-1": 182, "symmetry": "Ag", "allowed_in": "Raman", "gruneisen_parameter": -0.03, "slope_cm-1_per_GPa": 0.0, "kinetic_energy_and_motion": "O 66%, Sc 18%, Nb 17%"}, {"frequency_cm-1": 195, "symmetry": "Bu", "allowed_in": "infrared", "gruneisen_parameter": -2.16, "slope_cm-1_per_GPa": -2.5, "kinetic_energy_and_motion": "O 85%"}, {"frequency_cm-1": 195, "symmetry": "Bg", "allowed_in": "Raman", "gruneisen_parameter": -1.69, "slope_cm-1_per_GPa": -2.0, "kinetic_energy_and_motion": "O 87%"}, {"frequency_cm-1": 214, "symmetry": "Bg", "allowed_in": "Raman", "gruneisen_parameter": -0.52, "slope_cm-1_per_GPa": -0.7, "kinetic_energy_and_motion": "O 75%, Sc 19%"}, {"frequency_cm-1": 226, "symmetry": "Au", "allowed_in": "infrared", "gruneisen_parameter": -1.53, "slope_cm-1_per_GPa": -2.1, "kinetic_energy_and_motion": "O 76%, Sc 24%"}, {"frequency_cm-1": 242, "symmetry": "Bg", "allowed_in": "Raman", "gruneisen_parameter": -0.17, "slope_cm-1_per_GPa": -0.2, "kinetic_energy_and_motion": "Sc 55%, O 45%"}, {"frequency_cm-1": 249, "symmetry": "Au", "allowed_in": "infrared", "gruneisen_parameter": -1.08, "slope_cm-1_per_GPa": -1.6, "kinetic_energy_and_motion": "O 93%"}, {"frequency_cm-1": 252, "symmetry": "Bu", "allowed_in": "infrared", "gruneisen_parameter": 0.82, "slope_cm-1_per_GPa": 1.2, "kinetic_energy_and_motion": "O 73%, Sc 27%"}, {"frequency_cm-1": 273, "symmetry": "Ag", "allowed_in": "Raman", "gruneisen_parameter": 0.64, "slope_cm-1_per_GPa": 1.1, "kinetic_energy_and_motion": "O 68%, Sc 28%"}, {"frequency_cm-1": 287, "symmetry": "Bu", "allowed_in": "infrared", "gruneisen_parameter": 2.0, "slope_cm-1_per_GPa": 3.5, "kinetic_energy_and_motion": "O 54%, Sc 33%"}, {"frequency_cm-1": 320, "symmetry": "Bu", "allowed_in": "infrared", "gruneisen_parameter": 0.89, "slope_cm-1_per_GPa": 1.7, "kinetic_energy_and_motion": "O 81%"}, {"frequency_cm-1": 322, "symmetry": "Ag", "allowed_in": "Raman", "gruneisen_parameter": 2.54, "slope_cm-1_per_GPa": 4.9, "kinetic_energy_and_motion": "O 49%, Sc 46%"}, {"frequency_cm-1": 338, "symmetry": "Bu", "allowed_in": "infrared", "gruneisen_parameter": 3.11, "slope_cm-1_per_GPa": 6.3, "kinetic_energy_and_motion": "Sc 49%, O 39%"}, {"frequency_cm-1": 346, "symmetry": "Ag", "allowed_in": "Raman", "gruneisen_parameter": 1.37, "slope_cm-1_per_GPa": 2.9, "kinetic_energy_and_motion": "O 55%, Sc 29%, Nb 16%"}, {"frequency_cm-1": 372, "symmetry": "Bu", "allowed_in": "infrared", "gruneisen_parameter": 0.64, "slope_cm-1_per_GPa": 1.4, "kinetic_energy_and_motion": "O 69%, Nb 27%"}, {"frequency_cm-1": 390, "symmetry": "Ag", "allowed_in": "Raman", "gruneisen_parameter": 0.98, "slope_cm-1_per_GPa": 2.3, "kinetic_energy_and_motion": "O 94%"}, {"frequency_cm-1": 427, "symmetry": "Bu", "allowed_in": "infrared", "gruneisen_parameter": 1.09, "slope_cm-1_per_GPa": 2.8, "kinetic_energy_and_motion": "O 55%, Nb 32%"}, {"frequency_cm-1": 437, "symmetry": "Ag", "allowed_in": "Raman", "gruneisen_parameter": 0.9, "slope_cm-1_per_GPa": 2.4, "kinetic_energy_and_motion": "O 55%, Nb 31%"}, {"frequency_cm-1": 452, "symmetry": "Au", "allowed_in": "infrared", "gruneisen_parameter": 3.0, "slope_cm-1_per_GPa": 8.2, "kinetic_energy_and_motion": "O 84%, Sc 15%; stretches Nb–O"}, {"frequency_cm-1": 457, "symmetry": "Ag", "allowed_in": "Raman", "gruneisen_parameter": 1.13, "slope_cm-1_per_GPa": 3.1, "kinetic_energy_and_motion": "O 91%"}, {"frequency_cm-1": 464, "symmetry": "Bg", "allowed_in": "Raman", "gruneisen_parameter": 2.87, "slope_cm-1_per_GPa": 8.0, "kinetic_energy_and_motion": "O 90%; stretches Nb–O"}, {"frequency_cm-1": 478, "symmetry": "Bu", "allowed_in": "infrared", "gruneisen_parameter": 1.16, "slope_cm-1_per_GPa": 3.3, "kinetic_energy_and_motion": "O 93%; stretches Nb–O"}, {"frequency_cm-1": 498, "symmetry": "Ag", "allowed_in": "Raman", "gruneisen_parameter": 1.09, "slope_cm-1_per_GPa": 3.3, "kinetic_energy_and_motion": "O 84%"}, {"frequency_cm-1": 596, "symmetry": "Au", "allowed_in": "infrared", "gruneisen_parameter": 1.82, "slope_cm-1_per_GPa": 6.5, "kinetic_energy_and_motion": "O 96%; stretches Nb–O"}, {"frequency_cm-1": 625, "symmetry": "Bg", "allowed_in": "Raman", "gruneisen_parameter": 1.63, "slope_cm-1_per_GPa": 6.2, "kinetic_energy_and_motion": "O 97%"}, {"frequency_cm-1": 712, "symmetry": "Ag", "allowed_in": "Raman", "gruneisen_parameter": 1.31, "slope_cm-1_per_GPa": 5.6, "kinetic_energy_and_motion": "O 88%; stretches Nb–O"}, {"frequency_cm-1": 745, "symmetry": "Bu", "allowed_in": "infrared", "gruneisen_parameter": 1.19, "slope_cm-1_per_GPa": 5.3, "kinetic_energy_and_motion": "O 93%; stretches Nb–O"}, {"frequency_cm-1": 860, "symmetry": "Ag", "allowed_in": "Raman", "gruneisen_parameter": 1.05, "slope_cm-1_per_GPa": 5.4, "kinetic_energy_and_motion": "O 94%; stretches Nb–O"}, {"frequency_cm-1": 864, "symmetry": "Bu", "allowed_in": "infrared", "gruneisen_parameter": 0.98, "slope_cm-1_per_GPa": 5.1, "kinetic_energy_and_motion": "O 95%; stretches Nb–O"}], "bulk_modulus_GPa": 166, "percent_change_of_axes_for_1_percent_of_volume": {"a": 0.36, "b": 0.27, "c": 0.39}}, "structure": {"cell": {"a": 12.87, "b": 3.901, "c": 6.855, "beta": 107.11}, "sites": [["Sc", "4i", 0.1982, 0, 0.3022], ["Nb", "4i", 0.1015, 0, 0.7195], ["O", "4i", 0.0517, 0, 0.3658], ["O", "4i", 0.1358, 0, 0.9945], ["O", "4i", 0.25, 0, 0.6445], ["O", "4i", 0.3698, 0, 0.3013]], "relaxed_in": "r²SCAN", "starting_structure": "a calculated one from the Open Quantum Materials Database"}, "ground_state": {"method": "r²SCAN", "program": "dft", "energy_above_hull_meV_per_atom": 21, "magnetic_order": "none"}, "notes_on_the_results": {"notes": ["A separate calculation of its harmonic spectrum, by frozen waves, found no imaginary mode at its own wavevectors.", "The remaining notes are on the crystal's structure and ground state.", "The crystal lies 21 meV per atom above another structure of this formula, one from the Materials Project in space group P2/c."]}, "run_times": {"this_property": ["r²SCAN relaxation in a fixed cell, 7 runs (12 atoms, 240 k-points): from 10 s (2 steps) to 22 s (6 steps) on 16 vCPUs (AMD EPYC), summing to 1.9 min.", "r²SCAN DFPT Γ-point phonons with their ground state, 3 runs (12 atoms, 72 k-points): 14 to 41 s each on 16 vCPUs, summing to 95 s.", "Together these used 55 vCPU-minutes."]}}